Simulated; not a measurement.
{"formula": "NaEuP3O9", "space_group": "P-1", "property": "effective masses", "method": {"name": "r²SCAN without spin–orbit coupling or phonons, as the bare bands' conductivity masses, averaged over each edge's carriers at 300 K", "program": "The DFT code and BoltzTraP2 26.3.1", "known_error": "We have no test on magnets or on bands as narrow as its holes', whose masses depend strongly on the functional, and whose real carriers often hop as small polarons."}, "notes": ["A carrier's mass is the harmonic mean over directions.", "The distance to the next band is the least at one k-point, among the states within 0.1 eV of the edge.", "A density-of-states mass is that of one band with both spins which would hold as many carriers.", "Spin–orbit coupling on its heavy atoms can change the masses markedly.", "The moments are held in their order, which a real crystal may have lost at 300 K. Another order, even of nearly the same energy, can halve or double a heavy mass.", "Values are capped at 50 mₑ. A heavier mass is only rough, and the interpolation's noise can make it far too light.", "r²SCAN puts europium's filled 4f states too high, so the holes here may be theirs where a real crystal's aren't.", "Coordinates of k are in the reciprocal axes of the conventional cell.", "The remaining notes are on the crystal's structure and ground state.", "r²SCAN can make the volume of a compound of divalent Eu 5% too small.", "r²SCAN puts europium's filled 4f states too high, so the real gap may be much wider than r²SCAN's.", "r²SCAN can choose the wrong magnetic order, or give one to a crystal that really has none."], "caution": "Some of these results are doubtful; see the notes after them.", "structure": {"cell": {"a": 6.823, "b": 7.146, "c": 7.731, "alpha": 83.93, "beta": 80.53, "gamma": 83.03}, "sites": [["Na", "2i", 0.0349, 0.1289, 0.1556], ["Eu", "2i", 0.4891, 0.7691, 0.8589], ["P", "2i", 0.1039, 0.6182, 0.2237], ["P", "2i", 0.2986, 0.8354, 0.4447], ["P", "2i", 0.3333, 0.2888, 0.7708], ["O", "2i", 0.1306, 0.3548, 0.6985], ["O", "2i", 0.1474, 0.7645, 0.0731], ["O", "2i", 0.1623, 0.4146, 0.1998], ["O", "2i", 0.1908, 0.6675, 0.392], ["O", "2i", 0.247, 0.8432, 0.6383], ["O", "2i", 0.2706, 0.009, 0.3234], ["O", "2i", 0.3178, 0.1147, 0.8978], ["O", "2i", 0.4155, 0.444, 0.8419], ["O", "2i", 0.4672, 0.2445, 0.5863]], "relaxed_in": "r²SCAN", "starting_structure": "a guess, made by putting other elements into another crystal's structure, and relaxing or resizing it with learned potentials"}, "values": {"electron_mass_mₑ": 0.51, "electron_masses_by_direction_mₑ": {"at 14° from a": 0.48, "at 21° from [1−1−1]": 0.51, "at 20° from the normal to the ac plane": 0.57}, "electron_density_of_states_mass_mₑ": 0.32, "effective_density_of_conduction_states_at_300_K_per_cm3": 4.6e+18, "conduction_bottom_at": "Γ", "distance_to_the_next_conduction_band_of_its_spin_eV": 1.51, "distance_to_the_conduction_bottom_of_the_other_spin_eV": 0.12, "hole_mass_mₑ": "over 50", "hole_masses_by_direction_mₑ": {"at 4° from b": "over 50", "at 2° from c": "over 50", "normal to the bc plane": "over 50"}, "hole_density_of_states_mass_mₑ": 42, "effective_density_of_valence_states_at_300_K_per_cm3": 6.8e+21, "valence_top_at": "zone-boundary point k = (0.5, 0, 0)", "distance_to_the_next_valence_band_of_its_spin_eV": 0.01, "distance_to_the_valence_top_of_the_other_spin_eV": "over 3"}, "ground_state": {"method": "r²SCAN", "program": "dft", "energy_above_hull_meV_per_atom": 15, "magnetic_order": "ferromagnetic", "kind_of_order_is_decided_in_this_method": false}, "notes_on_the_results": {"notes": ["The valence band comes within 0.02 eV of its top at Γ too.", "Holes, whose edge lies at the zone-boundary point k = (0.5, 0, 0): 670 mₑ at 4° from b, 1500 at 2° from c and 22000 normal to the bc plane, with a harmonic mean of 1300. Their band comes within 0.02 eV of that edge at Γ, where the gap counts as direct. Their density-of-states mass, that of one band with both spins which would hold as many carriers as all their valleys do, is 41.7 mₑ. At the edge's own wavevector, the next band of its spin lies 0.02 eV lower. Among the states within 0.1 eV of the edge, that vertical distance falls to about 0.01 eV. The other spin's edge lies about 5.50 eV lower.", "The gap of these bands, 0.75 eV, is well under HSE06's, 2.99, so their edges may be other states than the real ones, or have other shapes.", "The remaining notes are on the crystal's structure and ground state.", "Going by its formulas, the lowest mixture of competing phases holds more trivalent Eu than the crystal does. r²SCAN binds that ion too weakly, and so puts the crystal too low against that mixture.", "The magnetic order is undecided, since the lowest states are too close to rank with confidence.", "The gap depends on the order: in r²SCAN and on the same k-points, another state, with opposed spins and no net moment, has a gap that is 0.08 eV wider."]}, "run_times": {"this_property": ["r²SCAN single point with band energies, 5 runs (28 atoms, 120 k-points, spin-polarised): from 61 s (bands at 74 k-points) to 2.5 min (bands at 320 k-points) on 16 vCPUs (Intel Xeon), summing to 9.8 min.", "BoltzTraP2, band interpolation and Boltzmann transport (28 atoms, 16 bands, 411 irreducible k-points): 8 s on 4 vCPUs (AMD EPYC).", "Together these used 2.6 vCPU-hours."]}}